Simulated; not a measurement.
{"formula": "Mn2Co3Ga", "space_group": "P-3m1", "property": "Raman spectrum", "method": {"name": "harmonic modes at Γ, from force constants by displacements in r²SCAN", "program": "The DFT code, with our own scripts for the modes and their symmetries", "known_error": "In our tests on 8 metals, half of 23 measured Raman lines were met within 2.1%, but three were 13 to 15% off."}, "notes": ["The lines' areas aren't calculated.", "The magnetic order has less symmetry than the atoms, and the modes are averaged over its domains, so any splitting that it causes is left out.", "Scattering by magnons is left out.", "The k-points can move a metal's low modes far: in our tests a denser mesh raised one by half in one metal, and made a large imaginary one real in another.", "The remaining notes are on the crystal's structure and ground state.", "r²SCAN puts the magnetic metals Cr, Fe and Co too low in energy beside many of their compounds, so one that has been made can seem unstable, most of all where that element is among its competing phases.", "r²SCAN can give a metal moments that are too large, or that the real one lacks, and can choose the wrong order.", "r²SCAN's large moments on Mn made several metals' volumes over 5% too large in our tests."], "caution": "Some of these results are doubtful; see the notes after them.", "values": {"lines_allowed_by_symmetry": 10, "strongest_line_cm-1": null, "strongest_line_percent_of_area": null, "strongest_line_efficiency_1e-9_per_cm_per_sr": null, "total_efficiency_1e-9_per_cm_per_sr": null, "lines": [{"frequency_cm-1": 109, "symmetry": "Eg", "kinetic_energy_and_motion": "Co 47%, Ga 37%, Mn 17%"}, {"frequency_cm-1": 177, "symmetry": "A1g", "kinetic_energy_and_motion": "Ga 72%, Co 27%"}, {"frequency_cm-1": 186, "symmetry": "Eg", "kinetic_energy_and_motion": "Co 51%, Mn 25%, Ga 24%"}, {"frequency_cm-1": 193, "symmetry": "A1g", "kinetic_energy_and_motion": "Co 84%, Mn 16%"}, {"frequency_cm-1": 232, "symmetry": "Eg", "kinetic_energy_and_motion": "Co 90%"}, {"frequency_cm-1": 237, "symmetry": "A1g", "kinetic_energy_and_motion": "Co 84%"}, {"frequency_cm-1": 251, "symmetry": "A1g", "kinetic_energy_and_motion": "Co 55%, Mn 36%"}, {"frequency_cm-1": 266, "symmetry": "Eg", "kinetic_energy_and_motion": "Co 66%, Ga 33%"}, {"frequency_cm-1": 278, "symmetry": "A1g", "kinetic_energy_and_motion": "Co 51%, Mn 41%"}, {"frequency_cm-1": 279, "symmetry": "Eg", "kinetic_energy_and_motion": "Mn 51%, Co 47%"}], "optical_modes_by_where_symmetry_allows_them": {"Raman": "5A1g + 5Eg", "infrared": "6A2u + 6Eu"}}, "structure": {"cell": {"a": 4.033, "c": 9.898}, "sites": [["Mn", "1a", 0, 0, 0], ["Mn", "1b", 0, 0, 0.5], ["Mn", "2d", "1/3", "2/3", 0.1649], ["Co", "2c", 0, 0, 0.2504], ["Co", "2d", "1/3", "2/3", 0.416], ["Co", "2d", "1/3", "2/3", 0.9175], ["Ga", "2d", "1/3", "2/3", 0.6675]], "relaxed_in": "r²SCAN", "starting_structure": "a guess, made by putting other elements into another crystal's structure, and relaxing or resizing it with learned potentials"}, "ground_state": {"method": "r²SCAN", "program": "dft", "energy_above_hull_meV_per_atom": 25, "magnetic_order": "antiferromagnetic", "kind_of_order_is_decided_in_this_method": false}, "notes_on_the_results": {"notes": ["In r²SCAN the crystal has no gap, so any laser would be in resonance.", "A separate calculation of its harmonic spectrum, by frozen waves, found no imaginary mode at its own wavevectors.", "The remaining notes are on the crystal's structure and ground state.", "The magnetic order is undecided, since the lowest states are too close to rank with confidence.", "In its magnetic order, a distortion shifts atoms by up to 0.06 Å, which is averaged out in the structure that is given."]}, "run_times": {"this_property": ["r²SCAN finite-difference Γ-point phonons with their ground state (24 atoms, 288 k-points, spin-polarised): 4.9 h on 16 vCPUs (Intel Xeon)."]}}